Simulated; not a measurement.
{"formula": "RbAu3Tl4", "space_group": "P4/mmm", "property": "optical response and colour of a metal", "method": {"name": "r²SCAN", "program": "dft", "known_error": "In our tests on 21 metals, its reflectance near 633 nm missed the measured one by 4 percentage points in the median, but by 19 to 28 in copper, TiN and AuAl₂, and in an earlier test by 38 in VN."}, "notes": ["The spectrum is that of independent particles, without local fields or spin–orbit coupling. The free electrons' damping isn't calculated, but taken as 0.1 eV. The transitions between bands are smeared by 0.1 eV, and their lifetimes, which would smooth peaks and dips, are left out.", "A reflectance is a flat surface's at normal incidence, and the colour is that of its mirror reflection in daylight. They and ε are means over polarisations. The film is free-standing and has that mean ε, and the sunlight is AM1.5G. The sphere is far smaller than the wavelength, and a value for a range is a mean over photon energy. The dip is the lowest clear local minimum from 390 to 750 nm, and its place is only rough.", "r²SCAN puts the filled d bands of Au too high, so any transitions from them begin too low, in a true metal by some tenths of an eV.", "The lowest plasmon is taken as the first energy at which ε₁ rises through zero with an ε₂ under 2, or under 5 if that zero is sharp. The strongest peak of energy loss can lie far higher. Over 8 eV ε₁ often grazes zero, so the plasmon can be many eV wide, and another zero could have counted. Its energy hasn't been tested against measurement."], "values": {"unscreened_plasma_energy_of_free_electrons_eV": 4.87, "least_unscreened_plasma_energy_over_polarisations_eV": 3.71, "polarisation_of_plasmon_and_onset": "across c", "lowest_plasmon_eV": 8.47, "interband_onset_eV": null, "reflectance_percent": {"450 nm": 55, "550 nm": 49, "633 nm": 54, "650 nm": 53}, "permittivity_at_633_nm": {"ε1": -2.2, "ε2": 17}, "dip_in_reflectance": {"wavelength_nm": 540, "reflectance_percent": 48}, "interband_ε2": {"0.5 eV": 63, "0.75 eV": 28, "1 eV": 17, "1.25 eV": 17, "1.5 eV": 15, "2 eV": 16, "3 eV": 10, "5 eV": 3.7}, "plasmonic_quality_−ε1/ε2_at_633_nm": 0.13, "colour_CIELAB": {"L*": 77, "a*": 4, "b*": -3, "C*": 5}, "sunlight_absorbed_by_an_opaque_piece_percent": 39, "daylight_through_a_10_nm_film_percent": 29, "width_of_hyperbolic_range_eV": 0.0, "absorption_of_a_small_sphere_in_water_um2_per_um3": {"400 to 700 nm": 20, "700 to 1350 nm": 7.2}, "mean_interband_ε2_from_800_to_2500_nm": 25}, "structure": {"cell": {"a": 4.961, "c": 9.263}, "sites": [["Rb", "1a", 0, 0, 0], ["Au", "1b", 0, 0, 0.5], ["Au", "2h", 0.5, 0.5, 0.1485], ["Tl", "4i", 0, 0.5, 0.3201]], "relaxed_in": "r²SCAN", "starting_structure": "a calculated one from the Alexandria database"}, "ground_state": {"method": "r²SCAN", "program": "dft", "energy_above_hull_meV_per_atom": 15, "magnetic_order": "none"}, "notes_on_the_results": {"notes": ["The free electrons' plasma energy is 4.87 eV (5.4 across c and 3.7 along c). The plasmon is given for light polarised across c, where the crystal conducts best. That polarisation's ε₁ first rises through zero at 2.28 eV, but with an ε₂ of 11 that is too damped to count as a plasmon. The lowest zero that is sharp, or has little loss, is the plasmon at 8.47 eV.", "For light polarised across c, the ε₂ of the transitions between bands is already over 1 at 0.3 eV, the lowest energy that is looked at, so no onset is given. A clear window, in which it stays under 1 just above the plasmon, is looked for only where the plasmon lies under 5 eV.", "At 633 nm, depending on the polarisation, it reflects 53% across c and 57% along c, a contrast of 4 points.", "Between 0.5 and 5 eV, a small sphere of it in water absorbs with its most prominent peak at 2.21 eV, where its cross-section for each volume is 19 μm² per μm³ and ε is −2.0 + 10i for the polarisation that absorbs most. By 5 eV that cross-section has risen further, to 133. The sphere's plasmon needs ε₁ near −3.5 and a small ε₂.", "From 1.20 eV to 1.92 eV, ε₁ is negative for one polarisation and positive for another, and that is the widest of several such stretches. But to count as hyperbolic it has to be larger in size than ε₂ in both, and no such range is 0.05 eV wide. Within that stretch it comes nearest at 1.48 eV, where ε is −11 + 13i across c and 6.0 + 21i along c."]}, "run_times": {"this_property": ["r²SCAN single point with independent-particle optics (8 atoms, 294 k-points, 147-point k-mesh for the optics, 125 bands, k·p interpolation between the k-points): 87 s on 4 vCPUs (Intel Xeon)."]}}